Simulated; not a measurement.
{"formula": "Tl2NiInF6", "space_group": "Fm-3m", "property": "refractive index and optical absorption", "method": {"name": "r²SCAN+U by independent particles, moved to HSE06's gap, without excitons, local fields, phonons or spin–orbit coupling", "program": "dft", "known_error": "We have no test on magnets, and in our tests on 54 other crystals with direct gaps over 1.2 eV, it missed the refractive index measured below the gap by 3% on average."}, "notes": ["In a magnet one shift for all transitions is crude, and those within an ion's own shell, which colour many such crystals, are missing.", "Spin–orbit coupling, which is left out, narrows the band gap by an estimated 0.07 eV, and may move the onsets by as much.", "HSE06 can hold up moments and open a false gap in a compound that is really a metal, as many with one d electron or a mixed valence are.", "The onsets share the error of HSE06's gap. In our tests on 44 magnetic insulators of 3d metals, HSE06 missed the measured gap, mostly an edge of absorption, by 0.7 eV on average, and was usually too wide.", "The remaining notes are on the crystal's structure and ground state.", "In our tests on five chlorides and bromides, the gap in r²SCAN with a U was up to 1.5 eV too narrow. We have tested no fluoride, whose gap may be several eV too narrow.", "r²SCAN+U can choose the wrong magnetic order, or give one to a crystal that really has none."], "caution": "Some of these results are doubtful; see the notes after them.", "values": {"refractive_index_at_long_wavelengths": 2.1, "electronic_permittivity": 4.42, "refractive_index_at_589_nm": 2.48, "abbe_number": null, "onset_of_direct_absorption_at_1_per_μm_eV": 2.45, "onset_above_band_gap_eV": 1.47, "onset_of_direct_absorption_at_10_per_μm_eV": 2.47, "direct_absorption_at_589_nm_per_μm": 0, "efficiency_of_an_ideal_solar_cell_0.5_μm_thick_by_direct_absorption_percent": 4.0}, "structure": {"cell": {"a": 8.562}, "sites": [["Tl", "8c", 0.25, 0.25, 0.25], ["Ni", "4a", 0, 0, 0], ["In", "4b", 0.5, 0.5, 0.5], ["F", "24e", 0.2362, 0, 0]], "relaxed_in": "r²SCAN+U (U = 2.4 eV on Ni)", "starting_structure": "a calculated one from the Alexandria database"}, "ground_state": {"method": "r²SCAN+U", "program": "dft", "energy_above_hull_meV_per_atom": 129, "magnetic_order": "ferromagnetic"}, "notes_on_the_results": {"notes": ["Every transition is moved up by 0.73 eV, which makes the least direct gap 2.45 eV, as in HSE06. The band gap in HSE06 is 0.98 eV, and without a phonon or the flip of a spin nothing is absorbed between the two.", "The transition across r²SCAN+U's least direct gap, at L, is allowed: its Kane energy 2|p|²/m is 2.32 eV, as a mean over polarisations. That is summed over the 2 transitions within about 0.03 eV of the lowest.", "Up to 9 eV, the mean ε₂, smoothed by 0.1 eV, has peaks of 9.3 at 2.7 eV, 1.6 at 4.2 eV, 2.8 at 5.2 eV and 3.9 at 7.0 eV.", "The index rises by 1.2033 from 656 to 486 nm, for an Abbe number of 1.2, which doesn't count, since the crystal absorbs at or near those wavelengths.", "Sunlight (AM1.5G) offers 49.6 mA/cm² above the band gap of 0.98 eV, of which a film 500 nm thick on a mirror, with no reflection at its front, absorbs 6.9 by direct transitions. With only the radiative loss of a perfect absorber with that gap, a film's efficiency would be 4.0%.", "The remaining notes are on the crystal's structure and ground state.", "The lowest calculated mixture of competing phases rests on the fitted energy of Ni, with which that metal's compounds are usually off by 0.1 eV for each of its atoms, and seldom by over 0.3. Alloys and other metal-rich compounds of Ni are left out in r²SCAN+U, and one of them might lower the mixture."]}, "run_times": {"this_property": ["HSE06 single point with band energies, 2 runs (10 atoms, 4×4×4 k-mesh, bands at 2 k-points, spin-polarised): 17 to 58 s each on 16 vCPUs.", "PBEsol+U single point, 2 runs (10 atoms, 16 k-points, spin-polarised): 6 to 7 s each on 4 vCPUs (Intel Xeon).", "PBEsol+U search for the lowest filling of the orbitals (10 atoms, 16 k-points, spin-polarised, light settings): 5 s on 4 vCPUs (Intel Xeon).", "r²SCAN+U single point with independent-particle optics (10 atoms, 6×6×6 k-mesh, 88 bands, k·p interpolation between the k-points, spin-polarised): 51 s on 4 vCPUs (Intel Xeon).", "r²SCAN+U single point with independent-particle optics (10 atoms, 6×6×6 k-mesh, 1 k-point for the optics, 21 empty bands, spin-polarised): 34 s on 4 vCPUs (Intel Xeon).", "Together these used 27 vCPU-minutes."]}}